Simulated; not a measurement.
{"material": "amorphous Al₀.₆Mg₀.₄O₀.₉₅N₀.₂₄ on GaN", "family": "amorphous insulators on GaN and silicon carbide", "design": {"channel": "GaN", "host": "Al", "guest": "Mg", "share": 0.4, "nitrogen": 0.2}, "what": "one cell of amorphous Al₀.₆Mg₀.₄O₀.₉₅N₀.₂₄", "formula": "Al36Mg24N14O57", "method": "Quenched from the melt with the learned potential PET-MAD, which also gave the vibrations, and relaxed with its cell in r²SCAN (our DFT code). The gap with vibrations is from one snapshot, so its difference from the gap at rest is noisy. A gap is at Γ. It passes over one filled level for every 20 anions, and up to as many empty ones that are spread over fewer than ten atoms. The optical permittivity is from r²SCAN in VASP.", "check_against_measurements": {"summary": "Barriers for holes were compared with 18 photoemission values from three groups, mostly of simple oxides on GaN. A change of insulator within one group's values was 0.63 eV off, against 1.03 eV for predicting no change, but among the metal oxides alone it was hardly better than predicting no change. Barriers for electrons failed the same check (1.6 eV off, no better than no change), and oxynitrides, the interface's own dipole and the other properties are unchecked.", "properties": {"barrier for holes": {"bar": "missed, with an error in a change of 0.63 eV, where 0.5 was allowed and predicting no change gives 1.03", "least_change_taken_as_resolved": "0.65 eV"}}, "failed": {"barrier for electrons": "an error in a change of 1.63 eV, against a bar of 0.50 and 1.60 for predicting no change"}}, "known_limit": "Against 12 measured cases on GaN and SiC, ten of this method's conduction edges were within about 0.8 eV, as often high as low. MgO's was about 3 eV too low, and that of an oxide of Al and Ti 1.5 eV too high. So a change in the barrier for electrons between insulators was no better than predicting none.", "caveats": ["By our own rule, a cell is partly crystallised if its cations' strongest Bragg peak is over half a perfect crystal's. Glassy ones have 0.15 to 0.4 of it, and some lie between.", "The hybrid's gaps of these glasses can miss those of real films by about 2 eV either way. Silica's is 9.9 eV against a measured 8.9 (Afanas'ev and Stesmans, 2000), and MgO's barriers on GaN are 2.3 eV for holes and 0.1 for electrons, against a measured 1.2 and 2.8 (Supardan and colleagues, 2019)."], "quench_ps": 13.8, "partly_crystallised": false, "density_g_cm3": 2.903, "optical_permittivity_zz": 3.047, "gap_ev": {"r2scan": 3.216, "hse06": 4.084, "dielectric_dependent_pbe0": 5.498, "dielectric_dependent_pbe0_with_vibrations": 5.23}, "cations": {"Al": {"anions_around": 4.083, "median_bond_angstrom": 1.807}, "Mg": {"anions_around": 4.625, "median_bond_angstrom": 2.062}}, "largest_force_left_ev_angstrom": 0.038, "structure_from_learned_potential": {"lattice_angstrom": [[11.5, 0.0, 0.0], [0.0, 11.5, 0.0], [0.0, 0.0, 11.5]], "sites_fractional": [["O", 0.0812, 0.5209, 0.9457], ["Mg", 0.0551, 0.6163, 0.7974], ["O", 0.7126, 0.4606, 0.5212], ["O", 0.0378, 0.0501, 0.0923], ["Mg", 0.4215, 0.8221, 0.1468], ["N", 0.345, 0.1559, 0.6907], ["Al", 0.4813, 0.5412, 0.0343], ["N", 0.9889, 0.8012, 0.0638], ["Al", 0.1, 0.7766, 0.1804], ["O", 0.92, 0.2141, 0.9565], ["O", 0.9271, 0.74, 0.82], ["Mg", 0.901, 0.8, 0.6398], ["O", 0.0097, 0.9819, 0.8706], ["N", 0.5824, 0.994, 0.6531], ["Al", 0.7727, 0.6965, 0.8067], ["Mg", 0.2245, 0.4348, 0.0379], ["N", 0.5098, 0.1126, 0.0712], ["O", 0.0085, 0.6554, 0.2313], ["O", 0.1282, 0.3754, 0.5915], ["Al", 0.958, 0.0064, 0.727], ["O", 0.4163, 0.9058, 0.2928], ["Al", 0.5782, 0.085, 0.9341], ["N", 0.6625, 0.9518, 0.4226], ["Mg", 0.8276, 0.1643, 0.3348], ["O", 0.7531, 0.4393, 0.2736], ["O", 0.6973, 0.1118, 0.2364], ["Mg", 0.0231, 0.5134, 0.5708], ["Al", 0.706, 0.9607, 0.1978], ["Al", 0.9303, 0.93, 0.1312], ["O", 0.9454, 0.3777, 0.815], ["O", 0.3834, 0.8011, 0.9642], ["Al", 0.489, 0.2309, 0.6842], ["Mg", 0.8561, 0.707, 0.3178], ["Al", 0.7155, 0.3115, 0.5656], ["Al", 0.0445, 0.2881, 0.2041], ["Mg", 0.784, 0.6186, 0.5327], ["O", 0.3299, 0.2631, 0.9479], ["O", 0.7211, 0.0953, 0.8736], ["Al", 0.045, 0.544, 0.33], ["Al", 0.5903, 0.2061, 0.1707], ["O", 0.1838, 0.6015, 0.3736], ["Mg", 0.369, 0.88, 0.4476], ["Al", 0.1411, 0.0515, 0.2081], ["Al", 0.286, 0.8802, 0.8728], ["O", 0.7337, 0.5494, 0.829], ["Al", 0.2983, 0.1416, 0.542], ["O", 0.0979, 0.3211, 0.0654], ["O", 0.8879, 0.4527, 0.0571], ["N", 0.6063, 0.847, 0.163], ["Al", 0.5349, 0.7803, 0.9021], ["O", 0.4975, 0.7601, 0.508], ["N", 0.1664, 0.7698, 0.8734], ["O", 0.7676, 0.6458, 0.1482], ["O", 0.3311, 0.8618, 0.7228], ["Al", 0.2705, 0.1608, 0.8311], ["N", 0.2422, 0.7188, 0.1436], ["Al", 0.993, 0.3861, 0.965], ["Mg", 0.8038, 0.1537, 0.0614], ["Al", 0.2181, 0.6638, 0.5119], ["Mg", 0.9319, 0.6202, 0.0757], ["Al", 0.288, 0.613, 0.2527], ["Al", 0.4481, 0.417, 0.2538], ["Al", 0.0368, 0.1159, 0.9497], ["O", 0.0797, 0.3987, 0.3035], ["O", 0.2823, 0.0803, 0.1625], ["Mg", 0.4324, 0.9987, 0.7418], ["Al", 0.4581, 0.6086, 0.4511], ["O", 0.741, 0.3313, 0.7166], ["O", 0.4179, 0.6634, 0.3134], ["O", 0.9457, 0.1546, 0.6936], ["O", 0.7046, 0.7777, 0.9187], ["Mg", 0.4135, 0.0736, 0.277], ["Al", 0.6861, 0.9822, 0.771], ["O", 0.5564, 0.9403, 0.8712], ["O", 0.3141, 0.4676, 0.1981], ["O", 0.0986, 0.9125, 0.2675], ["Mg", 0.1586, 0.2896, 0.4208], ["Al", 0.4791, 0.3002, 0.4332], ["Al", 0.0205, 0.8286, 0.9132], ["Mg", 0.3067, 0.4203, 0.6074], ["O", 0.3284, 0.2876, 0.4821], ["O", 0.9042, 0.5576, 0.6752], ["N", 0.3468, 0.5884, 0.566], ["Mg", 0.0578, 0.2857, 0.7221], ["Mg", 0.17, 0.8175, 0.6738], ["O", 0.4818, 0.4562, 0.4039], ["O", 0.8935, 0.2549, 0.1993], ["Al", 0.8188, 0.924, 0.413], ["O", 0.4092, 0.0562, 0.4678], ["Al", 0.8265, 0.4556, 0.7542], ["O", 0.3356, 0.555, 0.9805], ["O", 0.1149, 0.6524, 0.629], ["Mg", 0.0835, 0.947, 0.4582], ["Mg", 0.5673, 0.8104, 0.3352], ["O", 0.4467, 0.3789, 0.7302], ["O", 0.8029, 0.9898, 0.076], ["Mg", 0.5676, 0.521, 0.7931], ["N", 0.8408, 0.2749, 0.469], ["Al", 0.4548, 0.3239, 0.8816], ["O", 0.922, 0.0355, 0.4253], ["N", 0.5735, 0.2291, 0.5443], ["Al", 0.6703, 0.5671, 0.2455], ["O", 0.2183, 0.8204, 0.4995], ["O", 0.5178, 0.6838, 0.7852], ["Al", 0.6787, 0.7456, 0.0707], ["Mg", 0.9664, 0.1617, 0.525], ["O", 0.1495, 0.1205, 0.508], ["N", 0.923, 0.5473, 0.4266], ["O", 0.125, 0.1946, 0.8476], ["O", 0.547, 0.5036, 0.1724], ["N", 0.3069, 0.0304, 0.9088], ["O", 0.5488, 0.6737, 0.022], ["O", 0.6757, 0.6608, 0.3658], ["O", 0.7378, 0.7301, 0.6598], ["Al", 0.3568, 0.1144, 0.0347], ["Al", 0.2626, 0.6909, 0.9873], ["O", 0.037, 0.9149, 0.6336], ["Al", 0.5733, 0.0585, 0.5104], ["Al", 0.8006, 0.369, 0.1466], ["O", 0.5315, 0.4358, 0.9397], ["Al", 0.824, 0.4241, 0.4138], ["O", 0.8424, 0.8867, 0.2605], ["O", 0.6913, 0.2857, 0.0844], ["O", 0.8215, 0.9411, 0.7153], ["Mg", 0.4165, 0.7209, 0.6622], ["O", 0.8684, 0.7918, 0.4726], ["O", 0.5273, 0.1962, 0.8332], ["Mg", 0.8269, 0.2183, 0.8113], ["N", 0.4834, 0.26, 0.2777], ["Mg", 0.6381, 0.8412, 0.5729], ["O", 0.1087, 0.1777, 0.2869]]}, "structure_after_r2scan": {"lattice_angstrom": [[11.505, -0.089, -0.066], [-0.089, 11.251, -0.052], [-0.066, -0.052, 11.767]], "sites_fractional": [["O", 0.1004, 0.4989, 0.9274], ["Mg", 0.062, 0.6141, 0.7997], ["O", 0.7074, 0.4635, 0.5133], ["O", 0.0437, 0.0528, 0.0896], ["Mg", 0.4216, 0.8254, 0.1468], ["N", 0.3417, 0.1588, 0.6907], ["Al", 0.4849, 0.5379, 0.035], ["N", 0.988, 0.7977, 0.0626], ["Al", 0.0988, 0.7697, 0.1755], ["O", 0.9236, 0.2162, 0.9542], ["O", 0.9275, 0.7378, 0.8206], ["Mg", 0.9012, 0.7988, 0.6442], ["O", 0.0129, 0.9833, 0.8727], ["N", 0.5824, 0.9972, 0.6569], ["Al", 0.7712, 0.7024, 0.8085], ["Mg", 0.2313, 0.4196, 0.0271], ["N", 0.5101, 0.1196, 0.0653], ["O", 0.004, 0.6529, 0.2319], ["O", 0.1249, 0.3752, 0.5944], ["Al", 0.9594, 0.0088, 0.7332], ["O", 0.4186, 0.9068, 0.2927], ["Al", 0.5754, 0.0892, 0.9321], ["N", 0.6622, 0.953, 0.4315], ["Mg", 0.8282, 0.1645, 0.3334], ["O", 0.7574, 0.4401, 0.2696], ["O", 0.694, 0.109, 0.2394], ["Mg", 0.0193, 0.5128, 0.569], ["Al", 0.7117, 0.9589, 0.196], ["Al", 0.9391, 0.9293, 0.1402], ["O", 0.9369, 0.3794, 0.817], ["O", 0.3824, 0.8006, 0.965], ["Al", 0.4891, 0.2337, 0.6833], ["Mg", 0.8589, 0.7061, 0.3272], ["Al", 0.7126, 0.3145, 0.5623], ["Al", 0.0505, 0.2847, 0.2041], ["Mg", 0.7845, 0.6199, 0.535], ["O", 0.3299, 0.2688, 0.9458], ["O", 0.7211, 0.0991, 0.88], ["Al", 0.0427, 0.5433, 0.3311], ["Al", 0.5931, 0.206, 0.171], ["O", 0.1813, 0.6063, 0.3715], ["Mg", 0.3691, 0.8762, 0.4422], ["Al", 0.1465, 0.0494, 0.2024], ["Al", 0.2847, 0.877, 0.8734], ["O", 0.7341, 0.5518, 0.8289], ["Al", 0.2968, 0.1405, 0.5439], ["O", 0.1005, 0.3121, 0.0667], ["O", 0.8994, 0.4518, 0.0588], ["N", 0.6052, 0.8472, 0.1627], ["Al", 0.5312, 0.7808, 0.9013], ["O", 0.4986, 0.7582, 0.508], ["N", 0.165, 0.764, 0.8775], ["O", 0.7605, 0.6426, 0.1394], ["O", 0.3293, 0.8592, 0.7269], ["Al", 0.2688, 0.1632, 0.829], ["N", 0.2415, 0.7144, 0.142], ["Al", 0.9967, 0.3794, 0.9634], ["Mg", 0.8019, 0.1492, 0.0456], ["Al", 0.2142, 0.6646, 0.5105], ["Mg", 0.9193, 0.6244, 0.0832], ["Al", 0.2854, 0.6099, 0.2522], ["Al", 0.4462, 0.4153, 0.2546], ["Al", 0.043, 0.12, 0.9526], ["O", 0.0796, 0.3965, 0.306], ["O", 0.2881, 0.073, 0.1579], ["Mg", 0.4315, 0.0004, 0.7425], ["Al", 0.4513, 0.6078, 0.4511], ["O", 0.738, 0.332, 0.7106], ["O", 0.413, 0.6645, 0.3171], ["O", 0.9453, 0.1578, 0.6955], ["O", 0.7033, 0.7835, 0.9183], ["Mg", 0.4149, 0.0766, 0.2775], ["Al", 0.6849, 0.9829, 0.7748], ["O", 0.5533, 0.942, 0.8697], ["O", 0.3118, 0.4619, 0.1996], ["O", 0.0889, 0.911, 0.2545], ["Mg", 0.1602, 0.2859, 0.4185], ["Al", 0.4774, 0.2999, 0.4326], ["Al", 0.0203, 0.8271, 0.916], ["Mg", 0.3028, 0.4193, 0.6085], ["O", 0.3276, 0.2876, 0.4824], ["O", 0.8998, 0.5567, 0.6686], ["N", 0.3422, 0.5883, 0.5628], ["Mg", 0.0562, 0.2937, 0.7269], ["Mg", 0.1697, 0.8197, 0.6722], ["O", 0.4798, 0.4572, 0.4012], ["O", 0.8993, 0.2516, 0.2012], ["Al", 0.8165, 0.9248, 0.4166], ["O", 0.4066, 0.0535, 0.4725], ["Al", 0.8238, 0.4587, 0.7524], ["O", 0.34, 0.5501, 0.9839], ["O", 0.1138, 0.6537, 0.6276], ["Mg", 0.0801, 0.953, 0.4678], ["Mg", 0.5712, 0.8118, 0.3343], ["O", 0.448, 0.3836, 0.7326], ["O", 0.8112, 0.9876, 0.083], ["Mg", 0.5678, 0.523, 0.7965], ["N", 0.8365, 0.2761, 0.4681], ["Al", 0.456, 0.3255, 0.8796], ["O", 0.9236, 0.0369, 0.4286], ["N", 0.5693, 0.2315, 0.5448], ["Al", 0.6712, 0.5674, 0.2413], ["O", 0.2162, 0.8254, 0.5002], ["O", 0.5154, 0.6855, 0.7837], ["Al", 0.6768, 0.7485, 0.0669], ["Mg", 0.9597, 0.1671, 0.5309], ["O", 0.148, 0.1205, 0.5078], ["N", 0.9228, 0.5498, 0.4266], ["O", 0.1252, 0.2013, 0.8481], ["O", 0.5443, 0.5028, 0.1728], ["N", 0.3036, 0.0318, 0.9067], ["O", 0.5491, 0.6737, 0.0161], ["O", 0.6821, 0.6645, 0.3576], ["O", 0.736, 0.731, 0.6631], ["Al", 0.3571, 0.1138, 0.0321], ["Al", 0.2627, 0.6854, 0.9891], ["O", 0.0363, 0.9177, 0.6392], ["Al", 0.5717, 0.0593, 0.5152], ["Al", 0.8104, 0.3674, 0.1473], ["O", 0.5381, 0.4353, 0.94], ["Al", 0.8197, 0.4263, 0.4111], ["O", 0.8415, 0.8861, 0.2665], ["O", 0.6977, 0.2838, 0.0872], ["O", 0.8213, 0.9433, 0.7238], ["Mg", 0.4165, 0.7209, 0.6602], ["O", 0.8671, 0.7933, 0.4796], ["O", 0.525, 0.196, 0.8295], ["Mg", 0.8275, 0.2231, 0.8095], ["N", 0.486, 0.2571, 0.2795], ["Mg", 0.6387, 0.8425, 0.575], ["O", 0.1205, 0.1751, 0.2842]]}, "run_times": ["r²SCAN and HSE06 on the channel's crystal in our DFT code (4 atoms): 11 s on 16 vCPUs (Intel Xeon).", "melt, quench and vibrations of the glass with PET-MAD, 6 runs (131 atoms): 2,327 to 3,266 s each on 4 vCPUs (AMD EPYC).", "r²SCAN relaxation of the glass in our DFT code, 6 runs (131 atoms): 96 to 586 s each on 16 vCPUs (AMD EPYC, Intel Xeon).", "levels of the glass in our DFT code, once with HSE06 and twice with dielectric-dependent PBE0, 6 runs (131 atoms): 287 to 531 s each on 16 vCPUs (AMD EPYC, Intel Xeon).", "melt and quench of the insulator on the channel with PET-MAD, 10 runs (318 atoms): 1,454 to 3,241 s each on 16 vCPUs (AMD EPYC, Intel Xeon).", "r²SCAN relaxation of the stack in our DFT code, 10 runs (408 atoms): 329 to 1,126 s each on 16 vCPUs (AMD EPYC, Intel Xeon)."]}